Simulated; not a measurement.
{"formula": "MgIrO4", "space_group": "Pnc2", "property": "magnetic moments under pressure", "method": {"name": "r²SCAN, from cells of slightly less and more volume with the shape and atoms relaxed, at 0 K", "program": "dft", "known_error": "In our tests of r²SCAN on three strongly magnetic metals, the net moment's fall with pressure was within 12% of the measured one in two of them, but three times too small in YFe₂, and in 29 crystals whose d ln m/d ln V was 1 or more, another meta-GGA found no magnetic order in half, and typically differed by a factor of two in the rest."}, "notes": ["The values leave out spin–orbit coupling.", "The remaining notes are on the crystal's structure and ground state.", "Without a U, r²SCAN can turn an insulating oxide or halide with moments into a metal.", "The magnetic orders were compared without spin–orbit coupling, which is strong on Ir, and can change which is lowest.", "r²SCAN can give a metal moments that are too large, or that the real one lacks, and can choose the wrong order."], "caution": "The crystal's structure or ground state is in some doubt; see the notes after the results.", "values": {"log_moment_slope_with_log_volume": 0.9, "hydrostatic_bulk_modulus_GPa": 160}, "structure": {"cell": {"a": 5.171, "b": 4.481, "c": 5.521}, "sites": [["Mg", "2a", 0, 0, 0], ["Ir", "2b", 0.5, 0, 0.2959], ["O", "4c", 0.1894, 0.2141, 0.2828], ["O", "4c", 0.3434, 0.745, 0.542]], "relaxed_in": "r²SCAN", "starting_structure": "a calculated one from the Alexandria database"}, "ground_state": {"method": "r²SCAN", "program": "dft", "energy_above_hull_meV_per_atom": 53, "magnetic_order": "antiferromagnetic"}, "notes_on_the_results": {"notes": ["With 2% less and more volume (steps of 0.02 in ln V), and the shape and atoms relaxed, in the same magnetic order, the pressure changes by +3.33 and −3.06 GPa, which is a bulk modulus of 160 GPa. Each 1% of volume changes a by 0.33%, b by 0.48% and c by 0.18%.", "The integral of the spin density's size, which is 0.36 μB per atom, changes by −1.81% when squeezed and by +1.79% when stretched, so d ln m/d ln V is 0.90.", "The remaining notes are on the crystal's structure and ground state.", "A non-collinear magnetic order, of which none was calculated, is likely to be lower.", "In its magnetic order, a distortion shifts atoms by up to 0.01 Å, which is averaged out in the structure that is given.", "Spin–orbit coupling takes the ground state's density of states at the Fermi level from 0.10 to 0.15 per eV per atom."]}, "run_times": {"this_property": ["r²SCAN relaxation in a fixed cell, 7 runs (24 atoms, 360 k-points, spin-polarised): from 82 s (3 steps) to 2.1 min (6 steps) on 16 vCPUs (AMD EPYC), summing to 13 min."]}}